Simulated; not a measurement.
{"formula": "RbSrBeCl5", "space_group": "C2/c", "property": "refractive index and optical absorption", "method": {"name": "r²SCAN+rVV10 by independent particles, moved to HSE06's gap, without excitons, local fields, phonons or spin–orbit coupling", "program": "dft", "known_error": "In our tests on 54 crystals with direct gaps over 1.2 eV, it missed the refractive index measured below the gap by 3% on average, while Abbe numbers were about a quarter too high, and absorption near the edge was often only half the measured."}, "notes": ["The onsets rest on HSE06's gap, which is too narrow in such halides, and leave out excitons, which lower a real edge and so take back part of that error. In our tests on five, that gap lay from 1.5 eV under the measured edge of absorption to 0.3 above it.", "The remaining notes are on the crystal's structure and ground state.", "The gap of a halide in r²SCAN+rVV10 is typically 25 to 35% too narrow, by our tests."], "structure": {"cell": {"a": 8.886, "b": 12.011, "c": 9.711, "beta": 113.99}, "sites": [["Rb", "4e", 0, 0.3608, 0.25], ["Sr", "4a", 0, 0, 0], ["Be", "4e", 0, 0.6897, 0.25], ["Cl", "4e", 0, 0.1051, 0.25], ["Cl", "8f", 0.1172, 0.2143, 0.6509], ["Cl", "8f", 0.1632, 0.4089, 0.9171]], "relaxed_in": "r²SCAN+rVV10", "starting_structure": "a calculated one from the Alexandria database"}, "values": {"refractive_index_at_long_wavelengths": 1.6, "electronic_permittivity": 2.57, "refractive_index_at_589_nm": 1.62, "refractive_index_at_589_nm_by_polarisation": {"nearly perpendicular to the bc plane": 1.61, "at 6° from c": 1.62, "along b": 1.63}, "birefringence_at_long_wavelengths": 0.018, "birefringence_at_589_nm": 0.019, "abbe_number": 51, "onset_of_direct_absorption_at_1_per_μm_eV": 6.97, "onset_above_band_gap_eV": 0.19, "onset_of_direct_absorption_at_10_per_μm_eV": 7.59, "direct_absorption_at_589_nm_per_μm": 0, "efficiency_of_an_ideal_solar_cell_0.5_μm_thick_by_direct_absorption_percent": 0.0}, "ground_state": {"method": "r²SCAN+rVV10", "program": "dft", "energy_above_hull_meV_per_atom": 85, "magnetic_order": "none"}, "notes_on_the_results": {"notes": ["Every transition is moved up by 0.81 eV, which makes the least direct gap 6.81 eV, as in HSE06. The band gap in HSE06 is 6.77 eV, and without phonons nothing is absorbed between the two.", "The transition across r²SCAN+rVV10's least direct gap, at Γ, is allowed: its Kane energy 2|p|²/m is 1.22 eV, as a mean over polarisations. That is summed over the 3 transitions within about 0.03 eV of the lowest.", "Some polarisation reaches 1 per μm at 6.85 eV, and at 7.04 eV all of them do, a spread of 0.19 eV. The first polarisation lies at 14° from a and the last along b, 90° apart.", "Up to 14 eV, the mean ε₂, smoothed by 0.1 eV, has peaks of 3.5 at 10.2 eV and 3.4 at 11.5 eV."]}, "run_times": {"this_property": ["HSE06 single point with band energies (16 atoms, 18 k-points, bands at 4 k-points): 22 s on 16 vCPUs (Intel Xeon).", "r²SCAN+rVV10 single point with independent-particle optics (16 atoms, 45 k-points, 157 bands, k·p interpolation between the k-points): 2.3 min on 4 vCPUs (Intel Xeon).", "r²SCAN+rVV10 single point with independent-particle optics (16 atoms, 45 k-points, 1 k-point for the optics, 62 empty bands): 32 s on 16 vCPUs (Intel Xeon).", "Together these used 24 vCPU-minutes."]}}